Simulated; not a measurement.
{"formula": "LuMo2O7F", "space_group": "P2/c", "property": "relaxed structure and formation energy", "method": {"name": "r²SCAN", "program": "dft", "known_error": "On oxides and halides in our tests, it missed measured formation enthalpies by 0.07 eV per atom and volumes by 1% on average. Its competing phases and elements may have used any of our builds. Put on one zero, their energies agreed within 0.13 meV per atom in nine of ten, but about one magnetic run in fifty ended in another state."}, "notes": ["A learned potential took the relaxation's first steps, and DFT finished it. No distortion of lower symmetry was looked for, except any that an order of spins or orbitals brings, so the crystal may be unstable against one.", "The hull is built from a list of measured and predicted phases of these elements, in the same method. Most of those were relaxed by a learned potential and then loosely by DFT, which in a few left the potential's cell as it was.", "In our tests the cohesive energies of 22 transition metals missed by 0.4 eV per atom on average, and a compound carries its elements' errors in proportion.", "A label such as O1 counts that element's sites, in the structure's order.", "The formation energy is relative to hcp Lu (ferromagnetic in r²SCAN, unlike the real metal; the moments lower that metal by about 25 meV per Lu atom), bcc Mo, O₂ molecules and F₂ molecules.", "Our list of phases has no other structure of this formula, so none was compared.", "In a wide-gap oxide of Ti, V, Nb, Ta, Mo or W, the gap in r²SCAN is typically 0 to 15% below the measured edge of absorption, by our tests."], "structure": {"cell": {"a": 4.217, "b": 6.488, "c": 11.307, "beta": 90.44}, "sites": [["Lu", "2e", 0, 0.2064, 0.25], ["Mo", "4g", 0.0981, 0.3263, 0.5938], ["O", "2e", 0, 0.5613, 0.25], ["O", "4g", 0.0007, 0.3488, 0.0664], ["O", "4g", 0.0173, 0.071, 0.6294], ["O", "4g", 0.4979, 0.3392, 0.9033], ["F", "2f", 0.5, 0.206, 0.25]], "relaxed_in": "r²SCAN", "before_relaxation": {"source": "a guess, made by putting other elements into another crystal's structure, and relaxing or resizing it with learned potentials", "space_group": "P2/c", "cell": {"a": 4.222, "b": 6.488, "c": 11.331, "beta": 90.47}, "sites": [["Lu", "2e", 0, 0.2034, 0.25], ["Mo", "4g", 0.0986, 0.3287, 0.5944], ["O", "2e", 0, 0.5548, 0.25], ["O", "4g", 0.0002, 0.3466, 0.0654], ["O", "4g", 0.0151, 0.074, 0.6305], ["O", "4g", 0.4975, 0.342, 0.9018], ["F", "2f", 0.5, 0.1973, 0.25]]}}, "values": {"formation_energy_eV_per_atom": -2.695, "energy_above_hull_meV_per_atom": 0, "cohesive_energy_eV_per_atom": 6.0, "band_gap_eV": 3.35, "gap_is_direct": false, "least_direct_gap_eV": 3.48, "density_g_per_cm3": 5.35, "volume_Å3_per_atom": 14.06, "magnetic_order": "none", "dimensions_of_bonding": 3, "is_polar": false, "nearest_neighbours_Å": {"Mo–O": 1.71, "Lu–F": 2.11}, "neighbours": {"Lu": "2 F at 2.11 Å and 5 O (2 at 2.26, 2 at 2.27 and 1 at 2.30 Å) [LuF₂O₅ pentagonal bipyramid]", "Mo": "5 O at 1.71 to 2.17 Å [distorted MoO₅ square pyramid; 1 more O at 2.52 Å]", "O1": "2 Mo at 1.96 Å (136° apart) and 1 Lu at 2.30 Å", "O2": "2 Mo at 1.86 and 2.17 Å and 1 Lu at 2.27 Å", "O3": "1 Mo at 1.74 Å and 1 Lu at 2.26 Å", "O4": "1 Mo at 1.71 Å", "F": "2 Lu at 2.11 Å (180° apart)"}, "shortest_distances_of_other_pairs_Å": {"Mo–Mo": 3.2, "Lu–Mo": 3.53}, "lowest_mixture_of_other_formulas": [{"formula": "LuMoO4F", "space_group": "P2_1/c", "share_of_atoms": 0.636, "formation_energy_eV_per_atom": -3.033, "structure_is_by_analogy": true}, {"formula": "MoO3", "space_group": "P2_1/c", "share_of_atoms": 0.364, "formation_energy_eV_per_atom": -2.069, "structure_is_from": "the Materials Project"}], "energy_above_that_mixture_meV_per_atom": -13}, "notes_on_the_results": {"notes": ["Through its 5 O and 2 F, Lu shares edges with 2 Mo, and corners with 2 Lu and 4 Mo. Through its 5 O, Mo shares edges with 1 Lu and 1 Mo, and corners with 2 Lu and 1 Mo (Mo–O–Mo 136°).", "The MoO₃ in the mixture lies 28 meV per atom below a measured form, which is in space group Pnma (COD 9014987).", "The relaxed crystal is itself among the listed phases, one built by analogy with a form of YMo₂O₇F.", "No moments survive from a start with parallel spins.", "The band gap is indirect, from a point near k = (0.5, 0.25, 0) to the zone-boundary point k = (0, 0.5, 0). The least direct gap lies at a point near k = (0.5, 0.29, 0). Here k is in the reciprocal axes of the conventional cell."]}, "run_times": {"relaxation_and_ground_state": ["The learned potential PET-MAD, first guess at the structure, which DFT may not use (22 atoms): 11 s on 4 vCPUs (Intel Xeon).", "r²SCAN single point (22 atoms, 30 k-points, spin-polarised): 25 s on 4 vCPUs (Intel Xeon).", "r²SCAN single point (22 atoms, 120 k-points): 7 s on 16 vCPUs (AMD EPYC).", "r²SCAN relaxation (22 atoms, 30 k-points, 7 steps): 10 s on 16 vCPUs (Intel Xeon).", "r²SCAN single point with band energies (22 atoms, 30 k-points, bands at 73 k-points): 18 s on 16 vCPUs (Intel Xeon).", "r²SCAN single point with band energies (22 atoms, 30 k-points, bands at 14 k-points): 17 s on 4 vCPUs (Intel Xeon).", "Together these used 13 vCPU-minutes."]}}